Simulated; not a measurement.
{"series": "on β-Si₃N₄(0001) with 6.0 NH₂ and 6.0 NH per nm²: first M(NMe₂)₄ binds at N–H and loses NMe₂ as HNMe₂; and in this step NH₃ replaces the grafted group's NMe₂ with NH₂, releasing HNMe₂, helped by one NH₃ from the gas, which passes the proton on", "what_changes": "the central atom M", "about": "These values are gathered from the members' own records, and the series may have further members that aren't given here. A pair of members is compared in the methods that have both. The methods disagree on it if two put it in opposite orders, each by more than any stated margin, and it's otherwise too close to tell if one is within that margin. Signs are counted likewise. A percentage is null where the mean size is within the margin. Agreement between methods doesn't show that they're right.", "quantities": [{"quantity": "the barrier from the lowest earlier minimum on the surface to the saddle, in eV", "methods_and_checks": ["Plane-wave PAW DFT on slabs in VASP 6.6.1, with no zero-point terms. A learned potential proposed the structures, r²SCAN+rVV10 converged them, and any other method is a single point on those. This sort of step missed our check against measurements. Against 4 measured apparent activation energies, of silanes with silica's OH and of water with Al–CH₃, with zero-point terms added, r²SCAN+rVV10 was off by 0.27 eV on average (31% of their mean size), and too low in 2. On the same structures the error was 0.26 eV (30%) in HSE06-D3(BJ), 0.28 eV (33%) in rev-vdW-DF2, 0.48 eV (56%) in RPBE. Of 5 differences over 0.3 eV between those cases, r²SCAN+rVV10 had the right sign in 3, and was off by 0.45 eV (55%) on average. One reference was measured in supercritical CO₂, and one is our slope through two measured rates. No barrier of a metal precursor, or on a nitride, was checked. As a rough test of energies, one molecule's ligand exchanges in r²SCAN+rVV10 released this share of a whole cycle's measured heat, which includes the film's condensation: 72% for Al₂O₃. These checks, and any counts of repeated searches, are from calculations in our DFT code, another code. On our DFT code's structures for 81 cases, VASP's barriers and energies differed from that code's by a mean 0.016 eV in r²SCAN+rVV10 (1.4% of their mean size), by 0.009 eV or less in HSE06-D3(BJ) and RPBE (under 1%), and by 0.031 eV in rev-vdW-DF2 (3%). In the 38 quickest of 64 cases that were repeated whole, r²SCAN+rVV10's values differed by a median 0.013 eV (1%). But three of those searches ended with another path or site, and had values up to fourfold, or 1.5 eV, apart. RPBE has no dispersion term, so can put a state that dispersion binds, as it does a large adsorbed molecule, far too high. The methods' agreement is therefore also counted without it. A value “on a cluster” is a hybrid's on the slab, corrected to the named method on a cluster that is cut from it, and so isn't independent of that hybrid's."], "members": [{"member": "Ti", "r²SCAN+rVV10": 0.89, "CCSD(T) on a cluster": 1.0, "HSE06-D3(BJ)": 1.01, "rev-vdW-DF2": 0.93, "RPBE": 1.49, "ωB97M-V on a cluster": 1.01}, {"member": "Zr", "r²SCAN+rVV10": 0.92, "HSE06-D3(BJ)": 1.02, "rev-vdW-DF2": 0.88, "RPBE": 1.1, "ωB97M-V on a cluster": 1.16}], "agreement": {"margin": 0.03, "all methods but CCSD(T) on a cluster and RPBE and ωB97M-V on a cluster": {"on_each_member's_sign": {"agree": 2, "disagree": 0}, "on_each_pair's_order": {"agree": 0, "disagree": 0, "too_close_to_tell": 1}}, "all methods": {"on_each_member's_sign": {"agree": 2, "disagree": 0}, "on_each_pair's_order": {"agree": 0, "disagree": 1}}, "HSE06-D3(BJ) against r²SCAN+rVV10": {"on_each_member's_sign": {"agree": 2, "disagree": 0}, "on_each_pair's_order": {"agree": 0, "disagree": 0, "too_close_to_tell": 1}, "mean_difference": 0.11, "mean_absolute_difference_as_percent_of_the_mean_size": 12.2, "mean_absolute_difference_in_changes_between_members_as_percent_of_their_mean_size": 66.7}, "rev-vdW-DF2 against r²SCAN+rVV10": {"on_each_member's_sign": {"agree": 2, "disagree": 0}, "on_each_pair's_order": {"agree": 0, "disagree": 0, "too_close_to_tell": 1}, "mean_difference": 0.0, "mean_absolute_difference_as_percent_of_the_mean_size": 4.4, "mean_absolute_difference_in_changes_between_members_as_percent_of_their_mean_size": 266.7}, "RPBE against r²SCAN+rVV10": {"on_each_member's_sign": {"agree": 2, "disagree": 0}, "on_each_pair's_order": {"agree": 0, "disagree": 0, "too_close_to_tell": 1}, "mean_difference": 0.39, "mean_absolute_difference_as_percent_of_the_mean_size": 43.1, "mean_absolute_difference_in_changes_between_members_as_percent_of_their_mean_size": 1400.0}, "ωB97M-V on a cluster against r²SCAN+rVV10": {"on_each_member's_sign": {"agree": 2, "disagree": 0}, "on_each_pair's_order": {"agree": 0, "disagree": 0, "too_close_to_tell": 1}, "mean_difference": 0.18, "mean_absolute_difference_as_percent_of_the_mean_size": 19.9, "mean_absolute_difference_in_changes_between_members_as_percent_of_their_mean_size": 400.0}}}, {"quantity": "the largest rise on the whole way from the reactants to the products, any desorption included, in eV", "methods_and_checks": ["Plane-wave PAW DFT on slabs in VASP 6.6.1, with no zero-point terms. A learned potential proposed the structures, r²SCAN+rVV10 converged them, and any other method is a single point on those. This sort of step missed our check against measurements. Against 4 measured apparent activation energies, of silanes with silica's OH and of water with Al–CH₃, with zero-point terms added, r²SCAN+rVV10 was off by 0.27 eV on average (31% of their mean size), and too low in 2. On the same structures the error was 0.26 eV (30%) in HSE06-D3(BJ), 0.28 eV (33%) in rev-vdW-DF2, 0.48 eV (56%) in RPBE. Of 5 differences over 0.3 eV between those cases, r²SCAN+rVV10 had the right sign in 3, and was off by 0.45 eV (55%) on average. One reference was measured in supercritical CO₂, and one is our slope through two measured rates. No barrier of a metal precursor, or on a nitride, was checked. As a rough test of energies, one molecule's ligand exchanges in r²SCAN+rVV10 released this share of a whole cycle's measured heat, which includes the film's condensation: 72% for Al₂O₃. These checks, and any counts of repeated searches, are from calculations in our DFT code, another code. On our DFT code's structures for 81 cases, VASP's barriers and energies differed from that code's by a mean 0.016 eV in r²SCAN+rVV10 (1.4% of their mean size), by 0.009 eV or less in HSE06-D3(BJ) and RPBE (under 1%), and by 0.031 eV in rev-vdW-DF2 (3%). In the 38 quickest of 64 cases that were repeated whole, r²SCAN+rVV10's values differed by a median 0.013 eV (1%). But three of those searches ended with another path or site, and had values up to fourfold, or 1.5 eV, apart. RPBE has no dispersion term, so can put a state that dispersion binds, as it does a large adsorbed molecule, far too high. The methods' agreement is therefore also counted without it. A value “on a cluster” is a hybrid's on the slab, corrected to the named method on a cluster that is cut from it, and so isn't independent of that hybrid's."], "members": [{"member": "Ti", "r²SCAN+rVV10": 0.89, "CCSD(T) on a cluster": 1.0, "HSE06-D3(BJ)": 1.01, "rev-vdW-DF2": 0.93, "RPBE": 1.75, "ωB97M-V on a cluster": 1.01}, {"member": "Zr", "r²SCAN+rVV10": 1.25, "HSE06-D3(BJ)": 1.12, "rev-vdW-DF2": 1.06, "RPBE": 1.1, "ωB97M-V on a cluster": 1.16}], "agreement": {"margin": 0.03, "all methods but CCSD(T) on a cluster and RPBE and ωB97M-V on a cluster": {"on_each_member's_sign": {"agree": 2, "disagree": 0}, "on_each_pair's_order": {"agree": 1, "disagree": 0}}, "all methods": {"on_each_member's_sign": {"agree": 2, "disagree": 0}, "on_each_pair's_order": {"agree": 0, "disagree": 1}}, "HSE06-D3(BJ) against r²SCAN+rVV10": {"on_each_member's_sign": {"agree": 2, "disagree": 0}, "on_each_pair's_order": {"agree": 1, "disagree": 0}, "mean_difference": -0.005, "mean_absolute_difference_as_percent_of_the_mean_size": 11.7, "mean_absolute_difference_in_changes_between_members_as_percent_of_their_mean_size": 69.4}, "rev-vdW-DF2 against r²SCAN+rVV10": {"on_each_member's_sign": {"agree": 2, "disagree": 0}, "on_each_pair's_order": {"agree": 1, "disagree": 0}, "mean_difference": -0.075, "mean_absolute_difference_as_percent_of_the_mean_size": 10.7, "mean_absolute_difference_in_changes_between_members_as_percent_of_their_mean_size": 63.9}, "RPBE against r²SCAN+rVV10": {"on_each_member's_sign": {"agree": 2, "disagree": 0}, "on_each_pair's_order": {"agree": 0, "disagree": 1}, "mean_difference": 0.355, "mean_absolute_difference_as_percent_of_the_mean_size": 47.2, "mean_absolute_difference_in_changes_between_members_as_percent_of_their_mean_size": 280.6}, "ωB97M-V on a cluster against r²SCAN+rVV10": {"on_each_member's_sign": {"agree": 2, "disagree": 0}, "on_each_pair's_order": {"agree": 1, "disagree": 0}, "mean_difference": 0.015, "mean_absolute_difference_as_percent_of_the_mean_size": 9.8, "mean_absolute_difference_in_changes_between_members_as_percent_of_their_mean_size": 58.3}}}, {"quantity": "the saddle's energy from the gas, in eV", "methods_and_checks": ["Plane-wave PAW DFT on slabs in VASP 6.6.1, with no zero-point terms. A learned potential proposed the structures, r²SCAN+rVV10 converged them, and any other method is a single point on those. This sort of step missed our check against measurements. Against 4 measured apparent activation energies, of silanes with silica's OH and of water with Al–CH₃, with zero-point terms added, r²SCAN+rVV10 was off by 0.27 eV on average (31% of their mean size), and too low in 2. On the same structures the error was 0.26 eV (30%) in HSE06-D3(BJ), 0.28 eV (33%) in rev-vdW-DF2, 0.48 eV (56%) in RPBE. Of 5 differences over 0.3 eV between those cases, r²SCAN+rVV10 had the right sign in 3, and was off by 0.45 eV (55%) on average. One reference was measured in supercritical CO₂, and one is our slope through two measured rates. No barrier of a metal precursor, or on a nitride, was checked. As a rough test of energies, one molecule's ligand exchanges in r²SCAN+rVV10 released this share of a whole cycle's measured heat, which includes the film's condensation: 72% for Al₂O₃. These checks, and any counts of repeated searches, are from calculations in our DFT code, another code. On our DFT code's structures for 81 cases, VASP's barriers and energies differed from that code's by a mean 0.016 eV in r²SCAN+rVV10 (1.4% of their mean size), by 0.009 eV or less in HSE06-D3(BJ) and RPBE (under 1%), and by 0.031 eV in rev-vdW-DF2 (3%). In the 38 quickest of 64 cases that were repeated whole, r²SCAN+rVV10's values differed by a median 0.013 eV (1%). But three of those searches ended with another path or site, and had values up to fourfold, or 1.5 eV, apart. RPBE has no dispersion term, so can put a state that dispersion binds, as it does a large adsorbed molecule, far too high. The methods' agreement is therefore also counted without it. A value “on a cluster” is a hybrid's on the slab, corrected to the named method on a cluster that is cut from it, and so isn't independent of that hybrid's."], "members": [{"member": "Ti", "r²SCAN+rVV10": 0.15, "CCSD(T) on a cluster": 0.32, "HSE06-D3(BJ)": 0.39, "rev-vdW-DF2": 0.32, "RPBE": 1.75, "ωB97M-V on a cluster": 0.38}, {"member": "Zr", "r²SCAN+rVV10": -0.06, "HSE06-D3(BJ)": 0.06, "rev-vdW-DF2": 0.02, "RPBE": 0.81, "ωB97M-V on a cluster": 0.22}], "agreement": {"margin": 0.03, "all methods but CCSD(T) on a cluster and RPBE and ωB97M-V on a cluster": {"on_each_member's_sign": {"agree": 1, "disagree": 1}, "on_each_pair's_order": {"agree": 1, "disagree": 0}}, "all methods": {"on_each_member's_sign": {"agree": 1, "disagree": 1}, "on_each_pair's_order": {"agree": 1, "disagree": 0}}, "HSE06-D3(BJ) against r²SCAN+rVV10": {"on_each_member's_sign": {"agree": 1, "disagree": 1}, "on_each_pair's_order": {"agree": 1, "disagree": 0}, "mean_difference": 0.18, "mean_absolute_difference_as_percent_of_the_mean_size": 171.4, "mean_absolute_difference_in_changes_between_members_as_percent_of_their_mean_size": 57.1}, "rev-vdW-DF2 against r²SCAN+rVV10": {"on_each_member's_sign": {"agree": 1, "disagree": 0, "too_close_to_tell": 1}, "on_each_pair's_order": {"agree": 1, "disagree": 0}, "mean_difference": 0.125, "mean_absolute_difference_as_percent_of_the_mean_size": 119.0, "mean_absolute_difference_in_changes_between_members_as_percent_of_their_mean_size": 42.9}, "RPBE against r²SCAN+rVV10": {"on_each_member's_sign": {"agree": 1, "disagree": 1}, "on_each_pair's_order": {"agree": 1, "disagree": 0}, "mean_difference": 1.24, "mean_absolute_difference_as_percent_of_the_mean_size": 1176.2, "mean_absolute_difference_in_changes_between_members_as_percent_of_their_mean_size": 347.6}, "ωB97M-V on a cluster against r²SCAN+rVV10": {"on_each_member's_sign": {"agree": 1, "disagree": 1}, "on_each_pair's_order": {"agree": 1, "disagree": 0}, "mean_difference": 0.255, "mean_absolute_difference_as_percent_of_the_mean_size": 242.9, "mean_absolute_difference_in_changes_between_members_as_percent_of_their_mean_size": 23.8}}}, {"quantity": "the adsorption energy, in eV", "methods_and_checks": ["Plane-wave PAW DFT on slabs in VASP 6.6.1, with no zero-point terms. A learned potential proposed the structures, r²SCAN+rVV10 converged them, and any other method is a single point on those. This sort of step missed our check against measurements. Against 4 measured apparent activation energies, of silanes with silica's OH and of water with Al–CH₃, with zero-point terms added, r²SCAN+rVV10 was off by 0.27 eV on average (31% of their mean size), and too low in 2. On the same structures the error was 0.26 eV (30%) in HSE06-D3(BJ), 0.28 eV (33%) in rev-vdW-DF2, 0.48 eV (56%) in RPBE. Of 5 differences over 0.3 eV between those cases, r²SCAN+rVV10 had the right sign in 3, and was off by 0.45 eV (55%) on average. One reference was measured in supercritical CO₂, and one is our slope through two measured rates. No barrier of a metal precursor, or on a nitride, was checked. As a rough test of energies, one molecule's ligand exchanges in r²SCAN+rVV10 released this share of a whole cycle's measured heat, which includes the film's condensation: 72% for Al₂O₃. These checks, and any counts of repeated searches, are from calculations in our DFT code, another code. On our DFT code's structures for 81 cases, VASP's barriers and energies differed from that code's by a mean 0.016 eV in r²SCAN+rVV10 (1.4% of their mean size), by 0.009 eV or less in HSE06-D3(BJ) and RPBE (under 1%), and by 0.031 eV in rev-vdW-DF2 (3%). In the 38 quickest of 64 cases that were repeated whole, r²SCAN+rVV10's values differed by a median 0.013 eV (1%). But three of those searches ended with another path or site, and had values up to fourfold, or 1.5 eV, apart. RPBE has no dispersion term, so can put a state that dispersion binds, as it does a large adsorbed molecule, far too high. The methods' agreement is therefore also counted without it. A value “on a cluster” is a hybrid's on the slab, corrected to the named method on a cluster that is cut from it, and so isn't independent of that hybrid's."], "members": [{"member": "Ti", "r²SCAN+rVV10": -0.74, "CCSD(T) on a cluster": -0.68, "HSE06-D3(BJ)": -0.62, "rev-vdW-DF2": -0.61, "RPBE": 0.26, "ωB97M-V on a cluster": -0.64}, {"member": "Zr", "note": "In its adsorbed state a bond of the surface's own has already changed.", "r²SCAN+rVV10": -0.97, "HSE06-D3(BJ)": -0.96, "rev-vdW-DF2": -0.86, "RPBE": -0.29, "ωB97M-V on a cluster": -0.94}], "agreement": {"margin": 0.03, "all methods but CCSD(T) on a cluster and RPBE and ωB97M-V on a cluster": {"on_each_member's_sign": {"agree": 2, "disagree": 0}, "on_each_pair's_order": {"agree": 1, "disagree": 0}}, "all methods": {"on_each_member's_sign": {"agree": 1, "disagree": 1}, "on_each_pair's_order": {"agree": 1, "disagree": 0}}, "HSE06-D3(BJ) against r²SCAN+rVV10": {"on_each_member's_sign": {"agree": 2, "disagree": 0}, "on_each_pair's_order": {"agree": 1, "disagree": 0}, "mean_difference": 0.065, "mean_absolute_difference_as_percent_of_the_mean_size": 7.6, "mean_absolute_difference_in_changes_between_members_as_percent_of_their_mean_size": 47.8}, "rev-vdW-DF2 against r²SCAN+rVV10": {"on_each_member's_sign": {"agree": 2, "disagree": 0}, "on_each_pair's_order": {"agree": 1, "disagree": 0}, "mean_difference": 0.12, "mean_absolute_difference_as_percent_of_the_mean_size": 14.0, "mean_absolute_difference_in_changes_between_members_as_percent_of_their_mean_size": 8.7}, "RPBE against r²SCAN+rVV10": {"on_each_member's_sign": {"agree": 1, "disagree": 1}, "on_each_pair's_order": {"agree": 1, "disagree": 0}, "mean_difference": 0.84, "mean_absolute_difference_as_percent_of_the_mean_size": 98.2, "mean_absolute_difference_in_changes_between_members_as_percent_of_their_mean_size": 139.1}, "ωB97M-V on a cluster against r²SCAN+rVV10": {"on_each_member's_sign": {"agree": 2, "disagree": 0}, "on_each_pair's_order": {"agree": 1, "disagree": 0}, "mean_difference": 0.065, "mean_absolute_difference_as_percent_of_the_mean_size": 7.6, "mean_absolute_difference_in_changes_between_members_as_percent_of_their_mean_size": 30.4}}}, {"quantity": "the reaction energy, in eV", "methods_and_checks": ["Plane-wave PAW DFT on slabs in VASP 6.6.1, with no zero-point terms. A learned potential proposed the structures, r²SCAN+rVV10 converged them, and any other method is a single point on those. This sort of step missed our check against measurements. Against 4 measured apparent activation energies, of silanes with silica's OH and of water with Al–CH₃, with zero-point terms added, r²SCAN+rVV10 was off by 0.27 eV on average (31% of their mean size), and too low in 2. On the same structures the error was 0.26 eV (30%) in HSE06-D3(BJ), 0.28 eV (33%) in rev-vdW-DF2, 0.48 eV (56%) in RPBE. Of 5 differences over 0.3 eV between those cases, r²SCAN+rVV10 had the right sign in 3, and was off by 0.45 eV (55%) on average. One reference was measured in supercritical CO₂, and one is our slope through two measured rates. No barrier of a metal precursor, or on a nitride, was checked. As a rough test of energies, one molecule's ligand exchanges in r²SCAN+rVV10 released this share of a whole cycle's measured heat, which includes the film's condensation: 72% for Al₂O₃. These checks, and any counts of repeated searches, are from calculations in our DFT code, another code. On our DFT code's structures for 81 cases, VASP's barriers and energies differed from that code's by a mean 0.016 eV in r²SCAN+rVV10 (1.4% of their mean size), by 0.009 eV or less in HSE06-D3(BJ) and RPBE (under 1%), and by 0.031 eV in rev-vdW-DF2 (3%). In the 38 quickest of 64 cases that were repeated whole, r²SCAN+rVV10's values differed by a median 0.013 eV (1%). But three of those searches ended with another path or site, and had values up to fourfold, or 1.5 eV, apart. RPBE has no dispersion term, so can put a state that dispersion binds, as it does a large adsorbed molecule, far too high. The methods' agreement is therefore also counted without it. A value “on a cluster” is a hybrid's on the slab, corrected to the named method on a cluster that is cut from it, and so isn't independent of that hybrid's."], "members": [{"member": "Ti", "r²SCAN+rVV10": -0.01, "HSE06-D3(BJ)": -0.07, "rev-vdW-DF2": -0.03, "RPBE": -0.4}, {"member": "Zr", "note": "In RPBE another of its products lies lower.", "r²SCAN+rVV10": -0.02, "HSE06-D3(BJ)": -0.03, "rev-vdW-DF2": -0.02, "RPBE": -0.39}], "agreement": {"margin": 0.03, "all methods but RPBE": {"on_each_member's_sign": {"agree": 0, "disagree": 0, "too_close_to_tell": 2}, "on_each_pair's_order": {"agree": 0, "disagree": 0, "too_close_to_tell": 1}}, "all methods": {"on_each_member's_sign": {"agree": 0, "disagree": 0, "too_close_to_tell": 2}, "on_each_pair's_order": {"agree": 0, "disagree": 0, "too_close_to_tell": 1}}, "HSE06-D3(BJ) against r²SCAN+rVV10": {"on_each_member's_sign": {"agree": 0, "disagree": 0, "too_close_to_tell": 2}, "on_each_pair's_order": {"agree": 0, "disagree": 0, "too_close_to_tell": 1}, "mean_difference": -0.035, "mean_absolute_difference_as_percent_of_the_mean_size": null, "mean_absolute_difference_in_changes_between_members_as_percent_of_their_mean_size": null}, "rev-vdW-DF2 against r²SCAN+rVV10": {"on_each_member's_sign": {"agree": 0, "disagree": 0, "too_close_to_tell": 2}, "on_each_pair's_order": {"agree": 0, "disagree": 0, "too_close_to_tell": 1}, "mean_difference": -0.01, "mean_absolute_difference_as_percent_of_the_mean_size": null, "mean_absolute_difference_in_changes_between_members_as_percent_of_their_mean_size": null}, "RPBE against r²SCAN+rVV10": {"on_each_member's_sign": {"agree": 0, "disagree": 0, "too_close_to_tell": 2}, "on_each_pair's_order": {"agree": 0, "disagree": 0, "too_close_to_tell": 1}, "mean_difference": -0.38, "mean_absolute_difference_as_percent_of_the_mean_size": null, "mean_absolute_difference_in_changes_between_members_as_percent_of_their_mean_size": null}}}]}